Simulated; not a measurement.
{"formula": "Rb2Pd3Se4", "space_group": "Fddd", "property": "point defect", "of": {"defect": "Se vacancy"}, "method": {"name": "DD-RSH-CAM supercell at one k-point, with the atoms held where r²SCAN+rVV10 left them after a search in PBEsol, and corrected for its size", "program": "VASP 6.6.1, with our DFT code for the band gap and the permittivities, our DFT code for the step to the valence-band top, and pydefect 0.10.1 for the correction", "known_error": "Seven anion vacancies' levels were 0.2 eV from measured ones on average. Any check of this hybrid's levels against measurement, here or in the notes, used r²SCAN's step from the supercell's highest filled level to the valence-band top. None was repeated with the hybrid's own step, which is used here. That step is calculated in our DFT code, and is taken to be the same in VASP."}, "notes": ["Charges from +2 to 0 were calculated, in a supercell of 54 atoms whose images lie 11.0 Å apart. There, at one mean-value k-point, away from Γ, VASP relaxed five defect structures with PBEsol, and then, with r²SCAN+rVV10, the best at each charge that the defect held. A relaxation stops, often at its first step in the second functional, once it is predicted to gain under 4 meV more in the first or 8 meV in the second, and that gain is counted. One that runs out of steps may have up to 50 meV left. The size correction (after Kumagai and Oba) uses a static permittivity of 8.7 to 10.7 by axis."], "caution": "Some of these results are doubtful; see the notes after them.", "values": {"host_band_gap_eV": 2.06, "stable_charges": [1, 0], "further_charges_may_be_stable": true, "transition_levels": [{"charges": "+1/0", "above_valence_band_eV": 0.34, "below_conduction_band_eV": 1.72}]}, "structure": {"origin_choice": 2, "cell": {"a": 6.36, "b": 11.051, "c": 26.861}, "sites": [["Rb", "16g", 0.125, 0.125, 0.5502], ["Pd", "8a", 0.125, 0.125, 0.125], ["Pd", "16g", 0.125, 0.125, 0.3746], ["Se", "32h", 0.1217, 0.2914, 0.0637]], "relaxed_in": "r²SCAN+rVV10", "starting_structure": "a calculated one from the Materials Project"}, "ground_state": {"method": "r²SCAN+rVV10", "program": "our DFT code", "energy_above_hull_meV_per_atom": 0, "magnetic_order": "none"}, "notes_on_the_results": {"notes": ["VASP then ran DD-RSH-CAM on two of the defect's structures and on the perfect cell, with the atoms held. Those are the states that were stable in r²SCAN or might become so, and the hybrid hasn't tested any other charge. The valence-band top is the perfect cell's highest level, moved by DD-RSH-CAM's own step from its k-point to the true top, and the gap of 2.1 eV is DD-RSH-CAM's by our DFT code. The step from the perfect cell's highest filled level to the valence-band top is 0.20 eV, by two DD-RSH-CAM runs in our DFT code on r²SCAN+rVV10's structures: the perfect supercell at its one k-point, and the crystal's own cell on a k-mesh. Having only one k-point shifts that level, usually downwards through the exact exchange, and counting the step from it cancels that error. DD-RSH-CAM's share of exact exchange falls from 100% at short range to 14% at long range, which is the inverse of the crystal's electronic permittivity, and is half way between at 0.4 Å. Where a band edge is made of d levels whose shell isn't full, DD-RSH-CAM's gap can be far too wide: by 1 to 3 eV in the monoxides from MnO to NiO (Liu et al., 2020, J. Phys.: Condens. Matter 32, 015502). In our tests it is 0.7 eV too wide in TiO₂, whose shell is empty, and in LiCoO₂, whose cobalt has no moment, it is 6.5 eV where HSE06 gives 4.2.", "As the Fermi level rises through the gap, the defect's charge goes from +1 to 0. (+1/0) lies 0.34 eV above the valence-band top and 1.72 eV below the conduction-band bottom. No negative state was found to be stable in the gap.", "Counting from the valence-band top, the study from r²SCAN+rVV10's energies, in HSE06's gap of 1.6 eV, has no level in the gap.", "At a charge of +1, with one unpaired electron and 86% of the atoms' spin on three Pd and four Se, its 3 nearest Pd (at first 2.47 Å away) move by under 0.05 Å on average. At a charge of 0, its 3 nearest Pd (at first 2.47 Å away) move by under 0.05 Å on average.", "No run was made at a negative charge, since the search stops where PBEsol shows no level of the defect's own for more electrons, so such a state isn't ruled out.", "The remaining notes are on the crystal's structure and ground state.", "At its size, the gap in r²SCAN+rVV10 is typically 20 to 40% too narrow, by our tests, and can be under half the real one."]}, "run_times": {"this_property": ["Our DFT code, r²SCAN DFPT permittivity and Born charges with their ground state (18 atoms, 75 k-points, further k-points of its own for the field's response): 32 s on 16 vCPUs (AMD EPYC).", "Our DFT code, RPA@r²SCAN dielectric matrix at one q-point with its ground state (18 atoms, 3 k-points, 1,969 empty bands, 150 eV screening cutoff): 92 s on 16 vCPUs (AMD EPYC).", "Our DFT code, DD-RSH-CAM single point (18 atoms, 50 k-points): 5.1 min on 32 vCPUs (AMD EPYC).", "Our DFT code, DD-RSH-CAM's screened stand-in single point with band energies (18 atoms, 50 k-points, bands at 4 k-points): 7.4 min on 32 vCPUs (AMD EPYC).", "Our DFT code, r²SCAN single point, 2 runs (18 atoms): 17 s (20 k-points) and 32 s (96 k-points) on 4 vCPUs (AMD EPYC).", "Our DFT code, r²SCAN single point with band energies, 3 runs (18 atoms, 20 k-points): from 12 s (bands at 34 k-points) to 15 s (bands at 43 k-points) on 16 vCPUs (AMD EPYC), summing to 40 s.", "Our DFT code, HSE06 single point with band energies (18 atoms, 50 k-points, bands at 4 k-points): 5.9 min on 32 vCPUs (AMD EPYC).", "Our DFT code, r²SCAN single point with band energies (18 atoms, 75 k-points, bands at 4 k-points): 14 s on 4 vCPUs (AMD EPYC).", "Our DFT code, r²SCAN DFPT Γ-point phonons, permittivity and Born charges with their ground state (18 atoms, 75 k-points, further k-points of its own for the field's response): 2.0 min on 16 vCPUs (AMD EPYC).", "pydefect, finite-size charge corrections, 5 runs: 2 to 3 s each on 4 vCPUs (AMD EPYC), summing to 12 s.", "Our DFT code, DD-RSH-CAM single point of the perfect supercell for the step to the valence-band top (54 atoms, 1 k-point): 76 s on 16 vCPUs (Intel Xeon).", "Our DFT code, DD-RSH-CAM single point with band edges for the step to the valence-band top (18 atoms, 50 k-points): 2.4 min on 16 vCPUs (Intel Xeon).", "Its runs, timed or not, include those on the perfect crystal, and the semilocal search for the defect's structures."]}}